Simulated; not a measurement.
{"formula": "PbCuAsS3", "space_group": "Pmn2_1", "property": "relaxed structure and ground state", "method": {"name": "vdW-DF-cx", "program": "VASP 6.6.1", "in_general": "The crystal is relaxed with density functional theory in VASP, a plane-wave PAW code, using vdW-DF-cx, a nonlocal van der Waals functional, with spin. DFT starts from a learned potential's guess (PET-MAD or PET-OMat) where that lies near the starting structure, and from the starting structure too where the guess goes far. A few collinear magnetic orders are tried wherever a moment survives, and the relaxation keeps the starting symmetry unless such an order lowers it. All this is at 0 K, for perfectly ordered crystals, without zero-point energy, spin–orbit coupling or a Hubbard U. VASP gives the energies, forces and stresses, and our own optimiser moves the atoms and the cell, with the stress corrected for the finite cutoff.", "caveats": ["Spin–orbit coupling, which is left out, may narrow or close this gap. In our tests on 186 insulators with lead, pooled over methods from PBE and r²SCAN to hybrids and G₀W₀, it took 0.3 eV off the gap in the median, and up to 1.4."]}, "values": {"volume_Å3_per_atom": 21.89, "density_g_per_cm3": 5.59, "formation_energy_eV_per_atom": -0.339, "band_gap_eV": 0.76, "least_direct_gap_eV": 0.76, "magnetic_order": "none"}, "structure": {"cell": {"a": 7.626, "b": 7.993, "c": 8.618}, "sites": [["Pb", "2a", 0, 0.0625, 0], ["Pb", "2a", 0, 0.42, 0.3045], ["Cu", "4b", 0.2418, 0.2208, 0.7423], ["As", "2a", 0, 0.0047, 0.471], ["As", "2a", 0, 0.5632, 0.8847], ["S", "2a", 0, 0.2553, 0.5963], ["S", "2a", 0, 0.7231, 0.1086], ["S", "4b", 0.2252, 0.0639, 0.302], ["S", "4b", 0.2304, 0.3933, 0.9578]], "relaxed_in": "vdW-DF-cx", "starting_structure": "a measured one from the Crystallography Open Database", "before_relaxation": {"space_group": "Pmn2_1", "cell": {"a": 7.634, "b": 8.076, "c": 8.737}, "sites": [["Pb", "2a", 0, 0.0537, 0], ["Pb", "2a", 0, 0.421, 0.3134], ["Cu", "4b", 0.2411, 0.2257, 0.7348], ["As", "2a", 0, 0.0041, 0.4646], ["As", "2a", 0, 0.5632, 0.8809], ["S", "2a", 0, 0.2515, 0.5863], ["S", "2a", 0, 0.722, 0.0997], ["S", "4b", 0.2247, 0.0587, 0.3013], ["S", "4b", 0.2294, 0.3958, 0.9507]]}}, "measured": ["Measured at an unlisted temperature: a = 7.634 Å, b = 8.076 Å and c = 8.737 Å (Edenharter et al., Zeitschrift für Kristallographie 131, 397, 1970; COD 9008199). The relaxed volume is 2.5% smaller. In the measured cell, the relaxed fractional coordinates put every atom within 0.12 Å of its measured place."], "notes_on_the_results": {"notes": ["Relaxed PbCuAsS₃: space group Pmn2_1, 24 atoms in the primitive cell, 21.89 Å³ per atom, 5.59 g/cm³", "Neighbours: Pb1 has 7 S at 2.87 to 3.20 Å and 2 Cu at 3.15 Å [1 more S at 3.80 Å]. Pb2 has 6 S (4 at 2.84 to 2.95 and 2 at 3.32 Å) [2 more S at 3.47 Å]. Cu has 4 S at 2.25 to 2.35 Å and 1 Pb at 3.15 Å [CuS₄ tetrahedron, angles 102 to 114°]. As1 and As2 have 3 S at 2.28 to 2.31 Å [AsS₃ trigonal pyramid]. S1 has 2 Cu at 2.25 Å, 1 As at 2.28 Å and 1 Pb at 2.84 Å. S2 has 1 As at 2.31 Å, 2 Cu at 2.33 Å and 2 Pb at 2.87 and 2.95 Å. S3 has 1 As at 2.30 Å, 1 Cu at 2.35 Å (As–S–Cu 91°) and 3 Pb (1 at 2.88, 1 at 3.12 and 1 at 3.32 Å). S4 has 1 As at 2.31 Å, 1 Cu at 2.31 Å (As–S–Cu 99°) and 2 Pb at 2.86 and 3.20 Å. The shortest Pb–As distance is 3.62 Å, Cu–Cu 3.69 Å and Pb–Pb 3.88 Å.", "Formation energy: −0.339 eV per atom, from fcc Pb (space group Fm-3m), fcc Cu (space group Fm-3m), grey As (space group R-3m) and orthorhombic S₈ (space group Fddd).", "Magnetism: no moments survive from a start with parallel spins.", "Band gap (vdW-DF-cx): 0.76 eV, direct, at Γ. Spin–orbit coupling, which is left out, may narrow or close this gap. In our tests on 186 insulators with lead, pooled over methods from PBE and r²SCAN to hybrids and G₀W₀, it took 0.3 eV off the gap in the median, and up to 1.4."]}, "run_times": {"this_calculation": ["The learned potential PET-MAD, first guess at the structure, which DFT may not use (24 atoms): 19 s on 4 vCPUs (AMD EPYC).", "VASP, vdW-DF-cx single point, 3 runs (24 atoms): from 82 s (8 k-points, spin-polarised, light settings) to 3.6 min (64 k-points) on 32 vCPUs (Intel Xeon), summing to 8.3 min.", "The learned potential PET-OMat, finite-difference Hessian to precondition DFT's relaxation (24 atoms): 17 s on 4 vCPUs (Intel Xeon).", "VASP, vdW-DF-cx relaxation (24 atoms, 3×3×3 k-mesh, 6 steps): 10 min on 32 vCPUs (AMD EPYC).", "VASP, vdW-DF-cx single point with band energies (24 atoms, 54 k-points, bands at 88 k-points): 9.4 min on 32 vCPUs (Intel Xeon).", "Together these used 15 vCPU-hours."]}}